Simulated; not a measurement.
{"formula": "PtPb3Bi", "space_group": "P4_2/mnm", "property": "surface energy and work function", "of": {"face": "(2 1 0)", "terminations": ["half a plane of Pb, with Bi at 0.25 Å, half a plane of Pb at 1.67 Å, Pt at 2.07 Å, Pb at 2.59 Å, Pb at 2.87 Å, Pb at 3.92 Å and 2 Pb at 4.34 Å beneath it as cut", "Pb, with 2 Pb at 1.74 Å, Bi at 2.31 Å, half a plane of Pb at 2.52 Å, Bi at 2.77 Å, Pt at 2.92 Å, Pt at 3.80 Å, half a plane of Pb at 4.20 Å and Bi at 4.41 Å beneath it as cut"]}, "method": {"name": "r²SCAN+rVV10 on a slab", "program": "dft", "known_error": "In our r²SCAN tests, work functions were 0.2 eV too low on average and up to 0.7 (37 faces of 16 crystals), and five elements' mean surface energies within 21% of measurement; compounds' are untested."}, "notes": ["The surface stress is rough: in our test on one face of a metal, it went from 0.8 to 1.9 N/m with the mesh and the thickness.", "The cut isn't flat, but goes round some atoms.", "The slab's two sides differ, so its energy and stress are their means, and any pair of numbers is in the order of the terminations.", "The slab is bare and stoichiometric. A learned potential (PET-OMat) chose its cut and starting positions, from which r²SCAN+rVV10 relaxed it, with its middle held. A reconstruction may have been missed, and no other thickness was tried.", "The values leave out spin–orbit coupling."], "structure": {"cell": {"a": 11.44, "c": 4.132}, "sites": [["Pt", "4f", 0.0867, 0.0867, 0], ["Pb", "4f", 0.3971, 0.3971, 0], ["Pb", "8i", 0.0034, 0.3302, 0], ["Bi", "4g", 0.2949, 0.7051, 0]], "relaxed_in": "r²SCAN+rVV10", "starting_structure": "a calculated one from the Materials Project", "slab": {"atoms": 60, "thickness_A": 15.3, "surface_cell": {"a": 4.13, "b": 25.58, "gamma": 90.0}}}, "values": {"mean_surface_energy_J_per_m2": 0.54, "work_function_eV": [3.94, 3.9], "mean_tensile_surface_stress_averaged_over_directions_N_per_m": 0.9, "outer_atoms_move_out_from_slab_middle_A": [{"Pb": -0.12}, {"Pb": -0.26}]}, "ground_state": {"method": "r²SCAN+rVV10", "program": "dft", "energy_above_hull_meV_per_atom": 4, "magnetic_order": "none"}, "notes_on_the_results": {"notes": ["The cut breaks 15.1 Pb–Pb (3.44 Å) and 7.6 Pb–Bi (3.44 Å) bonds per nm², besides 7.6 Pb–Bi (3.73 Å) contacts, for the two new faces together.", "Another cut of this face gives 0.54 J/m², as the mean of its two sides.", "Another cut of this face gives 0.59 J/m²."]}, "run_times": {"this_property": ["The learned potential PET-OMat, first guess at the structure, which DFT may not use (20 atoms): 10 s on 4 vCPUs (Intel Xeon).", "The learned potential PET-OMat, screening and relaxations of candidate slabs, 3 runs (at most 112 atoms): from 41 s (1 face) to 4.1 min (10 faces) on 16 vCPUs, summing to 6.7 min.", "r²SCAN+rVV10 relaxation in a fixed cell, 6 runs (cell with vacuum): from 40 s (20 atoms, 36 k-points, 5 steps) to 5.0 min (60 atoms, 18 k-points, 6 steps) on 16 vCPUs, summing to 17 min.", "r²SCAN+rVV10 single point, 9 runs: from 30 s (20 atoms, 70 k-points, cell with vacuum) to 5.3 min (60 atoms, 42 k-points, cell with vacuum) on 16 vCPUs, summing to 17 min.", "Together these used 11 vCPU-hours.", "These runs were for 6 cuts of its faces together."]}}